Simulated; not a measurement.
{"formula": "FeRhTeO6", "space_group": "P4_2nm", "property": "refractive index and optical absorption", "method": {"name": "r²SCAN+U by independent particles, moved to HSE06's gap, without excitons, local fields, phonons or spin–orbit coupling", "program": "dft", "known_error": "We have no test on magnets, and in our tests on 54 other crystals with direct gaps over 1.2 eV, it missed the refractive index measured below the gap by 3% on average."}, "notes": ["The onsets share the error of HSE06's gap. In our tests on 44 magnetic insulators of 3d metals, HSE06 missed the measured gap, mostly an edge of absorption, by 0.7 eV on average, and was usually too wide.", "The remaining notes are on the crystal's structure and ground state.", "In our tests on oxides, the gap in r²SCAN with a U missed measured ones by 0.5 eV on average, and was about as often too wide as too narrow.", "r²SCAN+U can choose the wrong magnetic order, or give one to a crystal that really has none."], "caution": "Some of these results are doubtful; see the notes after them.", "structure": {"cell": {"a": 4.616, "c": 9.185}, "sites": [["Fe", "2a", 0, 0, 0], ["Rh", "2a", 0, 0, 0.33], ["Te", "2a", 0, 0, 0.6652], ["O", "4c", 0.1901, 0.1901, 0.8272], ["O", "4c", 0.1917, 0.1917, 0.503], ["O", "4c", 0.2019, 0.2019, 0.1613]], "relaxed_in": "r²SCAN+U (U = 2.5 eV on Fe)", "starting_structure": "a calculated one from the Alexandria database"}, "values": {"refractive_index_at_long_wavelengths": 2.37, "electronic_permittivity": 5.63, "refractive_index_at_589_nm": 2.53, "refractive_index_at_589_nm_by_polarisation": {"across c": 2.45, "along c": 2.68}, "birefringence_at_long_wavelengths": 0.203, "birefringence_at_589_nm": 0.226, "abbe_number": null, "onset_of_direct_absorption_at_1_per_μm_eV": 2.75, "onset_above_band_gap_eV": 0.32, "onset_of_direct_absorption_at_10_per_μm_eV": 3.05, "direct_absorption_at_589_nm_per_μm": 0, "efficiency_of_an_ideal_solar_cell_0.5_μm_thick_by_direct_absorption_percent": 7.3}, "ground_state": {"method": "r²SCAN+U", "program": "dft", "energy_above_hull_meV_per_atom": 0, "magnetic_order": "antiferromagnetic"}, "notes_on_the_results": {"notes": ["Every transition is moved up by 1.37 eV, which makes the least direct gap 2.43 eV, as in HSE06. That is also its band gap.", "The transition across r²SCAN+U's least direct gap is forbidden or nearly so: its Kane energy 2|p|²/m is under 0.01 eV. No transition at that point up to 3.0 eV higher has a mean Kane energy of 1 eV.", "Direct absorption that is under 1 per μm, but can still matter in a thick piece, begins at the least direct gap of 2.43 eV.", "Some polarisation reaches 1 per μm at 2.73 eV, and at 2.83 eV all of them do, a spread of 0.10 eV. By axis, it is first reached at 2.74 eV across c and 2.83 eV along c.", "Up to 9 eV, the mean ε₂, smoothed, has peaks of 3.5 at 3.3 eV, 4.8 at 5.4 eV and 6.3 at 6.5 eV.", "The mean index rises by 0.1797 from 656 to 486 nm, for an Abbe number of 8.5, which doesn't count, since the crystal absorbs at or near those wavelengths.", "Sunlight (AM1.5G) offers 7.1 mA/cm² above the band gap of 2.43 eV, of which a film 500 nm thick on a mirror, with no reflection at its front, absorbs 3.8. With only the radiative loss of a perfect absorber with that gap, a film's efficiency would be 7.3%. That is as uncertain as the absorption near the edge.", "The shift exceeds the gap that it corrects, so the strength of the absorption near the edge is uncertain. Where that absorption is strong, the index is uncertain too, even at long wavelengths. In a magnet one shift for all transitions is crude, and those within an ion's own shell, which colour many such crystals, are missing. If p, d or f levels of Te form a band edge, spin–orbit coupling mixes them, which can brighten a weak or forbidden transition, though not one that parity forbids, and can shrink the spread between polarisations.", "The order of its spins splits polarisations that the given structure makes alike, so the spread of the onsets is unsure, and the birefringence may owe something to that order."]}, "run_times": {"this_property": ["HSE06 single point with band energies (36 atoms, 45 k-points, bands at 7 k-points, spin-polarised): 3.1 min on 32 vCPUs (AMD EPYC).", "r²SCAN+U single point with independent-particle optics, 2 runs (36 atoms, 96 k-points, spin-polarised): 3.1 min (1 k-point for the optics, 84 empty bands) and 43 min (132 empty bands) on 16 vCPUs (AMD EPYC).", "Together these used 14 vCPU-hours."]}}